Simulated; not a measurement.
{"formula": "Cu2V2O7", "space_group": "Fdd2", "property": "infrared spectrum", "method": {"name": "PBEsol+U (U = 7 eV on Cu and 2.4 eV on V), from the harmonic vibrations at Γ and the Born charges", "program": "dft", "known_error": "In our tests of r²SCAN on 200 measured infrared and Raman lines of 41 crystals, half of the frequencies were within 1.6% and nine in ten within 7%, soft ones worst, but no intensity was compared with a measurement; none of those tests was in PBEsol+U."}, "notes": ["By symmetry, the optical modes are 16A2, seen in Raman spectra alone; and 15A1 + 16B1 + 16B2, seen in both Raman and infrared spectra.", "The lines are at their harmonic, transverse frequencies. Stability away from Γ wasn't calculated. Only some are described one by one, mostly the strongest. Intensities are areas, averaged over directions and for a mole of the formula as it's written. A relative one has the largest as 100. Brackets give the direction of the field that is absorbed. Only the main shares of the kinetic energy are given. A line with no motion named may still stretch bonds.", "The remaining notes are on the crystal's structure and ground state.", "A real form can lie above another if it is made at high pressure or temperature. DFT can also misrank two forms, as r²SCAN puts rutile above anatase, and hcp Co above bcc.", "r²SCAN can choose the wrong magnetic order, or give one to a crystal that really has none."], "caution": "The crystal's structure or ground state is in some doubt; see the notes after the results.", "structure": {"cell": {"a": 8.592, "b": 20.521, "c": 6.371}, "sites": [["Cu", "16b", 0.1185, 0.0851, 0], ["V", "16b", 0.0957, 0.3002, 0.7309], ["O", "8a", 0, 0, 0.3986], ["O", "16b", 0.0563, 0.248, 0.2714], ["O", "16b", 0.0586, 0.3563, 0.5279], ["O", "16b", 0.0988, 0.0883, 0.7035]], "relaxed_in": "r²SCAN", "starting_structure": "a measured one from the Crystallography Open Database"}, "values": {"infrared_active_lines": 47, "strongest_line_cm-1": 730, "its_intensity_km_per_mol": 3126, "total_intensity_km_per_mol": 12177, "highest_polar_longitudinal_frequency_cm-1": 999, "lines": [{"frequency_cm-1": 38, "symmetry": "B1 (∥ a)", "relative_intensity": 1, "raman_active": true, "kinetic_energy": "O 45%, Cu 40%"}, {"frequency_cm-1": 681, "symmetry": "B2 (∥ b)", "relative_intensity": 58, "raman_active": true, "kinetic_energy": "O 78%, V 22%", "motion": "stretches V–O"}, {"frequency_cm-1": 719, "symmetry": "B1 (∥ a)", "relative_intensity": 56, "raman_active": true, "kinetic_energy": "O 70%, V 29%", "motion": "stretches V–O"}, {"frequency_cm-1": 730, "symmetry": "A1 (∥ c)", "relative_intensity": 100, "raman_active": true, "kinetic_energy": "O 66%, V 34%", "motion": "stretches V–O antisymmetrically"}, {"frequency_cm-1": 770, "symmetry": "B1 (∥ a)", "relative_intensity": 44, "raman_active": true, "kinetic_energy": "O 72%, V 27%", "motion": "stretches V–O antisymmetrically"}, {"frequency_cm-1": 847, "symmetry": "B2 (∥ b)", "relative_intensity": 18, "raman_active": true, "kinetic_energy": "O 78%, V 21%", "motion": "stretches V–O antisymmetrically"}, {"frequency_cm-1": 853, "symmetry": "A1 (∥ c)", "relative_intensity": 18, "raman_active": true, "kinetic_energy": "O 72%, V 27%", "motion": "stretches V–O antisymmetrically"}, {"frequency_cm-1": 886, "symmetry": "B1 (∥ a)", "relative_intensity": 12, "raman_active": true, "kinetic_energy": "O 91%", "motion": "stretches V–O"}, {"frequency_cm-1": 932, "symmetry": "B2 (∥ b)", "relative_intensity": 31, "raman_active": true, "kinetic_energy": "O 90%", "motion": "stretches V–O"}, {"frequency_cm-1": 994, "symmetry": "B1 (∥ a)", "relative_intensity": 1, "raman_active": true, "kinetic_energy": "O 79%, V 20%", "motion": "stretches V–O antisymmetrically"}], "all_absorbing_lines_cm-1": [38, 49, 56, 67, 75, 89, 97, 108, 114, 144, 156, 163, 170, 174, 201, 231, 236, 247, 266, 282, 284, 310, 321, 333, 342, 351, 352, 369, 377, 388, 407, 422, 441, 446, 506, 529, 681, 719, 730, 770, 790, 847, 853, 886, 925, 932, 994], "their_relative_intensities": [1, 1, 0, 1, 0, 0, 0, 0, 0, 1, 0, 0, 0, 1, 3, 0, 6, 5, 0, 0, 2, 1, 0, 1, 0, 2, 0, 1, 5, 0, 0, 0, 6, 1, 5, 3, 58, 56, 100, 44, 1, 18, 18, 12, 4, 31, 1]}, "ground_state": {"method": "r²SCAN", "program": "dft", "energy_above_hull_meV_per_atom": 8, "magnetic_order": "antiferromagnetic"}, "notes_on_the_results": {"notes": ["Perturbation theory here doesn't take r²SCAN with spin, so the crystal was relaxed again in PBEsol+U, with a U of 7 eV on Cu and 2.4 eV on V. These results are for that crystal, and the structure that is given is the one from which it began. The new cell is 1.0% larger, and its gap on the k-mesh is 1.85 eV.", "The Born charges, as means over directions and each element's atoms, are 2.51 for Cu, 4.59 for V and −2.03 for O.", "The remaining notes are on the crystal's structure and ground state.", "The crystal lies 8 meV per atom above another structure of this formula, a measured one (COD 9009357) in space group C2/c.", "Without a U, the gap in r²SCAN of a compound with moments on an open d shell can be several times too narrow."]}, "run_times": {"this_property": ["PBEsol+U single point, 4 runs (22 atoms, spin-polarised): from 10 s (25 k-points, light settings) to 89 s (48 k-points) on 4 vCPUs, summing to 2.3 min.", "PBEsol+U single point (22 atoms, 135 k-points, spin-polarised): 46 s on 16 vCPUs (AMD EPYC).", "PBEsol+U search for the lowest filling of the orbitals, 2 runs (22 atoms, 9 k-points, spin-polarised, light settings): 7 to 13 s each on 4 vCPUs (AMD EPYC).", "PBEsol+U relaxation (22 atoms, 48 k-points, spin-polarised, 8 steps): 71 s on 16 vCPUs (AMD EPYC).", "PBEsol+U single point with band energies, 2 runs (22 atoms, 135 k-points, spin-polarised): 26 s (bands at 15 k-points) and 44 s (bands at 90 k-points) on 16 vCPUs (AMD EPYC).", "PBEsol+U DFPT Γ-point phonons, permittivity and Born charges with their ground state (22 atoms, 75 k-points, 144-point k-mesh for the field's response in a reduced basis, spin-polarised): 80 min on 16 vCPUs (Intel Xeon).", "Together these used 22 vCPU-hours."]}}